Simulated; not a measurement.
{"formula": "BaAgScS3", "space_group": "Pnma", "property": "point defect", "of": {"defect": "S vacancy", "site": ["S", "4c", 0.1073, 0.25, 0.8612]}, "method": {"name": "DD-RSH-CAM supercell at one k-point, with the atoms held where r²SCAN left them after a search in PBEsol, and corrected for its size", "program": "VASP 6.6.1, with our DFT code for the band gap and the permittivities, and pydefect 0.10.1 for the correction", "known_error": "Seven anion vacancies' levels were 0.2 eV from measured ones on average."}, "notes": ["The remaining notes are on the crystal's structure and ground state.", "r²SCAN puts Cu's and Ag's filled d levels too high, so such a compound's gap is typically 0.6 to 1.1 eV too narrow, and can close."], "caution": "Some of these results are doubtful; see the notes after them.", "values": {"host_band_gap_eV": 2.34, "stable_charges": [2, 0], "further_charges_may_be_stable": true, "transition_levels": [{"charges": "+2/0", "above_valence_band_eV": 0.8, "below_conduction_band_eV": 1.54}]}, "structure": {"cell": {"a": 13.721, "b": 4.006, "c": 10.132}, "sites": [["Ag", "4c", 0.0047, 0.25, 0.0959], ["Ba", "4c", 0.2651, 0.25, 0.5464], ["Sc", "4c", 0.4837, 0.25, 0.838], ["S", "4c", 0.1073, 0.25, 0.8612], ["S", "4c", 0.136, 0.25, 0.2666], ["S", "4c", 0.4097, 0.25, 0.0684]], "relaxed_in": "r²SCAN", "starting_structure": "a calculated one from the Open Quantum Materials Database"}, "ground_state": {"method": "r²SCAN", "program": "our DFT code", "energy_above_hull_meV_per_atom": 22, "magnetic_order": "none"}, "notes_on_the_results": {"notes": ["Charges from +2 to 0 were calculated, in a supercell of 72 atoms whose images lie 10.1 Å apart. There, at one mean-value k-point, away from Γ, VASP relaxed eight defect structures with PBEsol, and then, with r²SCAN, the best at each charge that the defect held. A relaxation stops, often at its first step in the second functional, once it is predicted to gain under 4 meV more in the first or 8 meV in the second, and that gain is counted. One that runs out of steps may have up to 50 meV left. The size correction (after Kumagai and Oba) uses a static permittivity of 13 to 20 by axis. Of three sites it is on the one that is lowest at a charge of +2, by 0.22 and 0.46 eV in PBEsol. Its other charges were started only there, and on another site its levels may differ.", "VASP then ran DD-RSH-CAM on three of the defect's structures and on the perfect cell, with the atoms held. Those are the states that were stable in r²SCAN or might become so, and the hybrid hasn't tested any other charge. The valence-band top is the perfect cell's highest level, moved by r²SCAN's step from its k-point to the true top, and the gap of 2.3 eV is DD-RSH-CAM's by our DFT code. DD-RSH-CAM's share of exact exchange falls from 100% at short range to 16% at long range, which is the inverse of the crystal's electronic permittivity, and is half way between at 0.4 Å.", "As the Fermi level rises through the gap, the defect's charge goes from +2 to 0. (+2/0) lies 0.80 eV above the valence-band top and 1.54 eV below the conduction-band bottom. It takes more than one electron at once, but there the charge +1 lies 0.05 eV higher, so near that a negative U isn't shown. No negative state was found to be stable in the gap.", "Counting from the valence-band top, the study from r²SCAN's energies, in HSE06's gap of 1.9 eV, has (+2/0) at 0.45 eV. That puts (+2/0) 1.43 eV below HSE06's conduction-band bottom.", "At a charge of +2, its 3 nearest Ag (at first 2.56 to 2.76 Å away) move about 0.2 Å outwards, and its nearest Sc (at first 2.64 Å away) moves about 0.35 Å outwards. At a charge of 0, its 3 nearest Ag (at first 2.56 to 2.76 Å away) move by up to 0.8 Å inwards, and its nearest Sc (at first 2.64 Å away) moves about 0.25 Å outwards.", "No run was made at a negative charge, since the search stops where PBEsol shows no level of the defect's own for more electrons, so such a state isn't ruled out."]}, "run_times": {"this_property": ["Our DFT code, r²SCAN DFPT permittivity and Born charges with their ground state (24 atoms, 48 k-points, further k-points of its own for the field's response): 3.3 min on 16 vCPUs (Intel Xeon).", "Our DFT code, RPA@r²SCAN dielectric matrix at one q-point with its ground state (24 atoms, 2 k-points, 2,323 empty bands, 100 eV screening cutoff): 1.7 min on 16 vCPUs (AMD EPYC).", "Our DFT code, DD-RSH-CAM single point (24 atoms, 32 k-points): 5.9 min on 32 vCPUs (Intel Xeon).", "Our DFT code, r²SCAN single point (24 atoms, 20 k-points): 15 s on 4 vCPUs (Intel Xeon).", "Our DFT code, HSE06 single point (24 atoms, 32 k-points): 2.3 min on 32 vCPUs (Intel Xeon).", "Our DFT code, r²SCAN single point with band energies (24 atoms, 63 k-points, bands at 4 k-points): 12 s on 16 vCPUs (Intel Xeon).", "Our DFT code, r²SCAN DFPT Γ-point phonons, permittivity and Born charges with their ground state (24 atoms, 48 k-points, further k-points of its own for the field's response): 4.8 min on 16 vCPUs (Intel Xeon).", "pydefect, finite-size charge corrections, 10 runs: 1 to 3 s each on 4 vCPUs (AMD EPYC), summing to 28 s.", "Its runs, timed or not, include those on the perfect crystal, and the semilocal search for the defect's structures."]}}